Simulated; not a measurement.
{"property": "binding of a point defect to a dislocation", "host": "Si", "host_structure": "diamond-cubic", "dislocation": "30° Shockley partial", "burgers_vector": "1/6⟨112⟩, 2.22 Å long", "line": "⟨110⟩", "glide_plane": "{111}", "form": "glide set, with its core atoms paired along the line", "defect": "interstitial Mg", "series": ["Interstitials at the 30° Shockley partial in Si, by defect", "Interstitial Mg at the dislocations of Si, by dislocation", "Interstitial Mg at the 30° Shockley partial in diamond-cubic elements, by host"], "definition": "The defect's energy in the perfect crystal less that at its best place found at the core, each over the same cell without it, so that a positive value means attraction. The defect is defined by the atoms added and removed, and may take any shape. The main value has the Fermi level at the middle of each method's own gap, and on each side the charge that HSE06 makes stable there, among those found. The cores' own bands keep their filling.", "cell": "A periodic cell of 576 atoms, 15.4 Å long along the line, has two straight dislocations of opposite sign, joined by a ribbon of intrinsic stacking fault. Each lies 18 Å from the nearest other, and the cell was strained to cancel its mean stress, except along the line. One dislocation takes the defect.", "method": "Plane-wave PAW DFT in our DFT code, at 0 K, with no vibrations or spin–orbit coupling. Every run has a cutoff of 330 eV (the middle of its fade, and below the program's default for many elements) and Gaussian smearing of 0.01 eV. r²SCAN relaxed the structures, at its own lattice. The values in HSE06 and a dielectric-dependent r²SCAN hybrid (8.5% exact exchange, which is 1/ε∞ in r²SCAN) are single points on those. Each supercell's energy follows our DFT code's search for lower electronic states, magnetic ones included. The reference is a perfect supercell of 576 atoms with the same length along the line. Forces are under 0.02 eV/Å, at the k-point (¼, ¼, ¼). Charged cells have Kumagai and Oba's correction, with r²SCAN's static permittivity (a mean of 11.7), and the two cells are aligned by the potential at the atoms farthest from the cores. A charge counts only where our own test finds its carriers bound to the defect, and not spread through the cell or along a core. A carrier that only a hybrid's own relaxation would trap is missed.", "search": "At the core the learned potential PET-MAD made 96 relaxations, from unlike hollows and other places and from random leaps. At each charge of the main search another learned potential relaxed 76 starts. In 120 more in all, the interstitial had changed places with a near atom. DFT relaxed 8 structures: the lowest of those, and at other charges its own lowest. The perfect crystal was searched likewise, with 3 in DFT.", "known_errors": "This kind of calculation missed its small check against measurements. In Si, r²SCAN binds neutral O 44% and neutral B 90% more strongly than measured, and neutral Au 53% more weakly, though measurements average over sites. A weaker check of sites, mostly against images of nitride alloys, passed with 9 of 10: in eight cases in GaN, AlN and diamond (four from one experiment) r²SCAN puts the solute on the observed side of the core, as its size alone would, and in GaN it picks the dislocation that gathers more Al, but not the one that gathers more Mg. Binding energies in other hosts, and the charge levels, are unchecked. In 15 repeats, a cell with 1.8 times the atoms changed r²SCAN's binding by 0.025 eV (3%) on average, and by up to 0.08 eV (20%) for a charged dopant in GaAs. In 5, a longer line changed it by 0.016 eV (1%) on average. In 29 random cases, two searches from different seeds, one twice as wide and neither with exchanges of atoms, gave main values within 0.05 eV in 25. For a vacancy and an interstitial in SiC they differed by 0.6 and 0.7 eV (19 and 66%). In 6 cases the energy at some charge differed by over 0.1 eV, so the other charges and the levels are less sure. On 67 bindings in 14 semiconductors, r²SCAN in VASP differed by 0.024 eV (2%) on average, and at most by 0.18 eV (43%), for Cu in InP. That leaves out five in which VASP ended in another spin state, and those in which it gave no value. In 58 tests of r²SCAN, PBEsol and RPBE on small cells, these settings gave forces within 0.5% of those at 600 eV with the default cores.", "charge": {"at_the_core": 1, "in_the_perfect_crystal": 2}, "binding_energy_eV": {"r²SCAN": 1.08, "HSE06": 1.02, "dielectric-dependent r²SCAN hybrid": 1.03}, "agreement": "All find attraction. They span 0.06 eV, or 6% of their mean size.", "by_charge": {"+2": {"r²SCAN at the core": "10 Si at 2.71–3.30 Å, 0.0 μB", "r²SCAN in the perfect crystal": "10 Si at 2.50–2.78 Å, 0.0 μB", "binding_eV": {"r²SCAN": 0.98, "HSE06": 0.94}}, "+1": {"r²SCAN at the core": "11 Si at 2.74–3.34 Å, 1.0 μB", "r²SCAN in the perfect crystal": "10 Si at 2.50–2.78 Å, 0.9 μB", "binding_eV": {"r²SCAN": 1.27, "HSE06": 1.37}}, "0": {"r²SCAN at the core": "11 Si at 2.75–3.29 Å, 0.0 μB", "r²SCAN in the perfect crystal": "leaves electrons in a band"}, "−2": {"r²SCAN at the core": "leaves electrons in a band", "r²SCAN in the perfect crystal": "not calculated"}}, "charge_levels": {"about": "Transitions between the charges that count, in eV above the perfect crystal's valence edge, so with no shallow, hydrogen-like ones. HSE06 has only the charges that r²SCAN makes stable in or near its gap, at the core or in the crystal. The core's are given only within the window in which the clean core stays neutral, as judged by the clean array's bands and by opening a bond to trap two carriers.", "r²SCAN": {"crystal's_gap": 0.77, "in_the_perfect_crystal": {"+2/+1": 0.58}, "window": [0.14, 0.73], "at_the_core": {"+2/+1": 0.29, "+1/0": 0.63}, "binding_eV_with_the_Fermi_level_at_the_window's_ends": [0.98, 1.36]}, "HSE06": {"crystal's_gap": 1.15, "in_the_perfect_crystal": {"+2/+1": 0.92}, "window": [0.16, 1.11], "at_the_core": {"+2/+1": 0.5, "+1/0": 0.9}, "binding_eV_with_the_Fermi_level_at_the_window's_ends": [0.94, 1.57]}}, "by_place": {"about": "r²SCAN's binding at each unlike place that it relaxed, with the charge +2 there and in the perfect crystal.", "columns": ["x from the core's middle (Å)", "y", "the clean site's volume (% over the crystal's)", "nearest atoms", "binding (eV)"], "rows": [[0.0, 1.0, 3.1, "10 Si at 2.71–3.30 Å", 0.98], [0.0, -0.4, 4.7, "11 Si at 2.65–3.30 Å", 0.78], [4.1, -1.4, 3.0, "12 Si at 2.55–3.14 Å", 0.42], [0.5, -1.4, 4.2, "10 Si at 2.56–3.07 Å", 0.3]]}, "structures_in_r²SCAN": {"about": "Of the main states. Atoms are given in Å from the guest, with z along the line, and at the core y normal to {111}. The crystal's nearest neighbours are 2.36 Å apart. An interstitial's clean site is the six nearest atoms of the clean cell. A Löwdin charge depends on its basis, and suits only a comparison of the two places.", "clean_core": {"period_ang": 7.7, "in_7.70_ang_of_line": {"rings_of_3_4_5_or_7_atoms": {"5": 3}, "atoms_without_their_four_usual_neighbours": {}}, "shortest_and_longest_bonds_ang": {"Si–Si": [2.31, 2.46]}, "least_and_greatest_bond_angle_deg": [90, 126]}, "at_the_core": {"ang_from_the_core's_middle": 1.0, "side": "the extra half-plane's (compressed)", "clean_site's_Voronoi_volume_percent_over_the_crystal's": 3.1, "electron's_potential_energy_at_the_clean_site_over_the_far_atoms'_eV": 0.01, "nearest_atoms": "11 Si at 2.74–3.34 Å", "host_atoms_that_moved_over_0.3_bonds": 0, "Lowdin_charge_e": 1.37, "moment_added_to_the_cell_muB": 1.0, "guest's_Hirshfeld_moment_muB": 0.15, "charge_correction_eV": 0.07, "atoms": ["Mg 0.00 0.00 0.00", "Si 0.02 -0.17 2.73", "Si 0.03 -0.17 -2.75", "Si -1.92 -1.16 -1.68", "Si 1.94 -1.18 1.65", "Si 0.05 2.10 -2.01", "Si 0.03 2.10 2.03", "Si -1.05 2.78 0.03", "Si -3.07 -0.37 0.28", "Si 3.08 -0.37 -0.31", "Si -2.05 -1.16 2.30", "Si 2.08 -1.19 -2.33", "Si -3.24 1.98 0.20", "Si 3.27 2.00 -0.19", "Si 2.24 2.83 1.78", "Si 1.71 -3.51 1.18", "Si -1.74 -3.49 -1.21", "Si 2.26 2.84 -2.10"]}, "in_the_perfect_crystal": {"nearest_atoms": "10 Si at 2.50–2.78 Å", "host_atoms_that_moved_over_0.3_bonds": 0, "Lowdin_charge_e": 1.61, "moment_added_to_the_cell_muB": 0.0, "charge_correction_eV": 0.27, "atoms": ["Mg 0.00 0.00 0.00", "Si 1.18 -0.84 2.04", "Si 1.18 -0.84 -2.04", "Si 0.00 2.50 0.00", "Si -2.36 -0.84 0.00", "Si -2.27 1.60 0.00", "Si -1.13 -1.61 1.96", "Si 1.14 1.60 1.96", "Si 1.14 1.60 -1.96", "Si -1.13 -1.61 -1.96", "Si 2.27 -1.61 0.00"]}}, "run_times": ["r²SCAN relaxation of the host alone in the dipole's cell, with a search for lower electronic states, in our DFT code (576 atoms): 293 s on 32 vCPUs (AMD EPYC).", "a search of a defect's sites and shapes, with the learned potential PET-MAD, 2 runs (576 atoms): 344 to 564 s each on 16 vCPUs (AMD EPYC).", "r²SCAN relaxation of the defect in the dipole's cell, with a search for lower electronic states, in our DFT code, 8 runs (577 atoms): 350 to 1,076 s each on 32 vCPUs (AMD EPYC).", "relaxations with a learned potential, and not DFT, 12 runs (577 atoms): 4 to 20 s each on one shared H100.", "HSE06 single point of the defect in the dipole's cell, with a search for lower electronic states, in our DFT code, 3 runs (577 atoms): 44 to 49 s each on one H200.", "HSE06 single point of the host alone in the dipole's cell, with a search for lower electronic states, in our DFT code (576 atoms): 46 s on one H100.", "r²SCAN relaxation of carriers that the clean core traps, in the dipole's cell, with a search for lower electronic states, in our DFT code, 2 runs (576 atoms): 335 to 360 s each on 32 vCPUs (AMD EPYC).", "dielectric-dependent r²SCAN hybrid single point of the defect in the dipole's cell, with a search for lower electronic states, in our DFT code (577 atoms): 64 s on one H200.", "dielectric-dependent r²SCAN hybrid single point of the host alone in the dipole's cell, with a search for lower electronic states, in our DFT code (576 atoms): 57 s on one H200.", "r²SCAN relaxation of the host alone in the perfect supercell, with a search for lower electronic states, in our DFT code (576 atoms): 321 s on 32 vCPUs (AMD EPYC).", "r²SCAN relaxation of the defect in the perfect supercell, with a search for lower electronic states, in our DFT code, 3 runs (577 atoms): 1,084 to 1,116 s each on 32 vCPUs (Intel Xeon).", "HSE06 single point of the defect in the perfect supercell, with a search for lower electronic states, in our DFT code, 2 runs (577 atoms): 45 to 48 s each on one H200.", "HSE06 single point of the host alone in the perfect supercell, with a search for lower electronic states, in our DFT code (576 atoms): 47 s on one H100.", "dielectric-dependent r²SCAN hybrid single point of the defect in the perfect supercell, with a search for lower electronic states, in our DFT code (577 atoms): 62 s on one H200.", "dielectric-dependent r²SCAN hybrid single point of the host alone in the perfect supercell, with a search for lower electronic states, in our DFT code (576 atoms): 56 s on one H200."]}